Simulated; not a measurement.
{"formula": "SrLa2Mg3", "space_group": "P4/mmm", "property": "optical response and colour of a metal", "method": {"name": "r²SCAN", "program": "dft", "known_error": "In our tests on 21 metals, its reflectance near 633 nm missed the measured one by 4 percentage points in the median, but by 19 to 28 in copper, TiN and AuAl₂, and in an earlier test by 38 in VN."}, "notes": ["The spectrum is that of independent particles, without local fields or spin–orbit coupling. The free electrons' damping isn't calculated, but taken as 0.1 eV. The transitions between bands are smeared by 0.1 eV, and their lifetimes, which would smooth peaks and dips, are left out.", "A reflectance is a flat surface's at normal incidence, and the colour is that of its mirror reflection in daylight. They and ε are means over polarisations. The film is free-standing and has that mean ε, and the sunlight is AM1.5G. The sphere is far smaller than the wavelength, and a value for a range is a mean over photon energy. The dip is the lowest clear local minimum from 390 to 750 nm, and its place is only rough.", "r²SCAN misplaces the f levels of La, so the transitions from or to them are unreliable.", "The lowest plasmon is taken as the first energy at which ε₁ rises through zero with an ε₂ under 2, or under 5 if that zero is sharp. The strongest peak of energy loss can lie far higher. Over 8 eV ε₁ often grazes zero, so the plasmon can be many eV wide, and another zero could have counted. Its energy hasn't been tested against measurement."], "structure": {"cell": {"a": 4.048, "c": 12.193}, "sites": [["Sr", "1a", 0, 0, 0], ["La", "2g", 0, 0, 0.3442], ["Mg", "1d", 0.5, 0.5, 0.5], ["Mg", "2h", 0.5, 0.5, 0.1833]], "relaxed_in": "r²SCAN", "starting_structure": "a calculated one from the Alexandria database"}, "values": {"unscreened_plasma_energy_of_free_electrons_eV": 2.71, "least_unscreened_plasma_energy_over_polarisations_eV": 2.44, "polarisation_of_plasmon_and_onset": "across c", "lowest_plasmon_eV": 10.0, "interband_onset_eV": null, "reflectance_percent": {"450 nm": 52, "550 nm": 59, "633 nm": 58, "650 nm": 58}, "permittivity_at_633_nm": {"ε1": -5.6, "ε2": 15}, "dip_in_reflectance": {"wavelength_nm": 440, "reflectance_percent": 52}, "interband_ε2": {"0.5 eV": 76, "0.75 eV": 46, "1 eV": 31, "1.25 eV": 26, "1.5 eV": 22, "2 eV": 15, "3 eV": 8.7, "5 eV": 3.4}, "plasmonic_quality_−ε1/ε2_at_633_nm": 0.36, "colour_CIELAB": {"L*": 81, "a*": -3, "b*": 4, "C*": 5}, "sunlight_absorbed_by_an_opaque_piece_percent": 39, "daylight_through_a_10_nm_film_percent": 31, "width_of_hyperbolic_range_eV": 0.0, "absorption_of_a_small_sphere_in_water_um2_per_um3": {"400 to 700 nm": 24, "700 to 1350 nm": 6.1}, "mean_interband_ε2_from_800_to_2500_nm": 37}, "ground_state": {"method": "r²SCAN", "program": "dft", "energy_above_hull_meV_per_atom": 23, "magnetic_order": "none"}, "notes_on_the_results": {"notes": ["The free electrons' plasma energy is 2.71 eV (2.8 across c and 2.4 along c). The plasmon is given for light polarised across c, where the crystal conducts best. That polarisation's ε₁ first rises through zero at 0.33 eV, but with an ε₂ of 95 that is too damped to count as a plasmon. The lowest zero that is sharp, or has little loss, is the plasmon at 10.00 eV.", "Up to 8 eV, the mean ε₂ of the transitions between bands has a local peak of 3.9 at 5.2 eV. For light polarised across c, the ε₂ of the transitions between bands is already over 1 at 0.3 eV, the lowest energy that is looked at, so no onset is given. A clear window, in which it stays under 1 just above the plasmon, is looked for only where the plasmon lies under 5 eV.", "At 633 nm, depending on the polarisation, it reflects 60% across c and 53% along c, a contrast of 7 points.", "Between 0.5 and 5 eV, a small sphere of it in water absorbs with its most prominent peak at 4.53 eV, where its cross-section for each volume is 141 μm² per μm³ and ε is −2.6 + 2.6i for the polarisation that absorbs most. The sphere's plasmon needs ε₁ near −3.5 and a small ε₂."]}, "run_times": {"this_property": ["r²SCAN single point with independent-particle optics (6 atoms, 288 k-points, 116 bands, k·p interpolation between the k-points): 72 s on 4 vCPUs (AMD EPYC)."]}}